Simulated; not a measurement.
{"material": "amorphous SiO₂/largely crystalline HfO₂ with an oxide layer of 75% Sr and 25% Mo", "family": "dipole layers between amorphous silica and largely crystalline hafnia", "design": {"dopant": "Sr", "codopant": "Mo", "share": 25}, "added_cations_1e14_per_cm2": {"Mo": 1.81, "Sr": 5.44}, "method": "Learned potentials made this structure. NEP89 quenched the two films, and PET-MAD relaxed them, and then, with every mass set to 25 u, melted the middle of the stack at 5000 K, held it at 3200 K for 4.5 ps, cooled it to 1400 K in 9 ps and then to 100 K, and relaxed it. r²SCAN at 500 eV (PAW, Γ point, dipole correction) then relaxed it for up to 12 steps, towards 0.12 eV/Å. Atoms tagged 0 stayed where the potentials put them, and those tagged 2 moved as one body. The undoped stacks' and crystalline oxides' values were calculated beforehand in the DFT code, with the same PAW files. A threshold shift is the vacuum step of a blank, which is the same stack with a layer of HfO₂, less this stack's.", "check_against_measurements": "This method missed its check: for six elements, differences between mean shifts were 0.32 V off, where 0.25 was allowed and predicting no change gives 0.44. That supports a large change's direction, and not its size. The other quantities are unchecked. No measured shift was compared for Mo. Measured with Sr alone, in other stacks: the most negative of five caps of unknown dose (Kirsch et al., Applied Physics Letters, 2008), whose shifts were 0.25 to 0.6 V in size (Sivasubramani et al., VLSI Symposium 2007).", "limits": "There is no silicon channel, gate metal or fixed charge, and the layer was put at the interface by hand. The potentials have no explicit long-range electrostatics. PET-MAD's energies favour large dipoles more than r²SCAN's do, so it probably exaggerates differences between layers. The slab's free faces can set its gap. The melt's height is fixed by an assumed volume for each oxide, which the added thickness mostly repeats.", "note": "This is one small glass. Its step scatters from glass to glass by 0.6 to 1.2 V, depending on the layer, so only the mean of many is a prediction. A state's shares are as the DFT code divides it among the atoms, and another division would give other shares.", "zero_of_the_shifts": "The blank only adds HfO₂ to HfO₂, which should shift nothing, yet its vacuum step lies 0.26 ± 0.05 V from that of the stack with no layer, for an unknown cause. So the zero of these shifts is unsure by about that much, and those from the blank were mostly more negative than the measured ones.", "threshold_shift_of_all_cells_V": {"mean": -0.851, "standard_error": 0.081, "cells": 127, "mean_from_the_stack_with_no_layer": -0.588}, "r2SCAN": {"vacuum_step_hafnia_less_silica_eV": -0.213, "slab_gap_eV": 2.329, "highest_filled_state_shares": {"O": 0.96, "Si": 0.0, "Hf": 0.04, "Mo": 0.0, "Sr": 0.0}, "lowest_empty_state_shares": {"O": 0.41, "Si": 0.0, "Hf": 0.02, "Mo": 0.56, "Sr": 0.01}, "threshold_shift_V": -0.841, "largest_force_left_eV_per_angstrom": 0.758, "dopants": {"Mo": {"effective_coordination_number": 3.83, "oxygen_bond_angstrom": 1.766, "share_of_its_oxygens_on_Si": 0.12, "share_of_its_oxygens_on_Hf": 0.38}, "Sr": {"effective_coordination_number": 5.35, "oxygen_bond_angstrom": 2.521, "share_of_its_oxygens_on_Si": 0.3, "share_of_its_oxygens_on_Hf": 0.56}}, "Si_O_Si_bridges": 44, "oxygens_on_one_Si": 8, "O_O_bonds": 0}, "structure_from_the_learned_potentials": {"cell_angstrom": [10.5, 10.5, 29.0], "elements": "O Si O O O Si Si Si Si O O Si O O Si O O Si O O O Si O O O O O Si Si Si O O O O O Si O Si O Si O O O Si Si O O O Si Si O O Si O Si O O O O O O Si O O Si O O O O O O Si Hf O O Hf O Hf O Hf O O Hf O Hf O O O O O Hf Hf Hf O O Hf O O O Hf O Hf O Hf O O O O Hf Hf Hf Hf O Hf O O O Hf O O O O O Hf O Hf O O O O Hf O O O O Hf O O O O O Hf O O Mo O O O Sr O O Sr Mo O O Sr O O Sr O O O Sr Sr", "tags": "00010110100001111010110111100011010001011100000110011110100001100101011122221121112222111111222122112222111122111222211221212211111221112122221111111111111111111111", "positions_angstrom": [[9.705, 2.914, 5.142], [5.353, 4.503, 6.553], [2.316, 9.972, 5.667], [8.167, 3.271, 11.391], [0.91, 6.389, 7.482], [0.834, 6.027, 16.233], [6.17, 0.072, 11.395], [0.956, 6.766, 5.883], [1.368, 7.965, 11.284], [6.154, 0.969, 7.748], [7.594, 1.298, 5.58], [10.492, 2.656, 8.292], [0.578, 3.699, 7.197], [8.242, 8.324, 10.168], [6.561, 3.087, 11.721], [2.077, 7.228, 9.998], [2.082, 0.135, 10.172], [9.18, 1.547, 5.918], [5.386, 10.173, 9.973], [6.654, 5.392, 6.173], [2.401, 2.834, 10.896], [2.481, 1.676, 9.779], [1.204, 1.643, 8.67], [0.159, 1.898, 15.907], [6.282, 3.939, 13.018], [5.894, 1.595, 11.899], [9.012, 5.791, 10.2], [7.882, 5.614, 7.179], [3.874, 9.891, 6.203], [2.011, 6.292, 8.668], [2.767, 2.023, 14.285], [5.638, 9.457, 12.396], [5.508, 2.968, 6.036], [8.893, 9.939, 15.1], [10.183, 0.298, 5.569], [0.75, 9.684, 6.132], [4.953, 0.424, 5.5], [8.001, 6.894, 9.511], [9.308, 1.839, 7.517], [2.699, 4.468, 10.915], [9.761, 0.271, 9.768], [6.49, 6.253, 9.876], [0.666, 5.363, 5.06], [6.073, 1.426, 6.182], [3.725, 6.947, 6.366], [9.153, 5.271, 6.334], [5.13, 4.514, 8.174], [2.007, 4.852, 9.442], [9.299, 4.272, 10.803], [10.303, 4.247, 5.875], [4.221, 5.457, 5.908], [10.07, 3.422, 9.662], [0.716, 10.166, 9.33], [7.729, 0.096, 11.097], [6.264, 4.704, 9.274], [3.804, 10.355, 7.767], [2.03, 4.872, 12.424], [2.442, 7.147, 5.43], [4.506, 8.368, 6.128], [0.769, 9.697, 7.765], [0.193, 8.203, 5.666], [9.02, 9.663, 10.761], [9.505, 9.406, 12.344], [7.91, 7.113, 7.829], [4.909, 0.551, 8.717], [2.563, 8.606, 12.073], [7.689, 4.542, 8.4], [5.999, 3.529, 10.279], [3.37, 6.848, 7.962], [3.997, 1.798, 9.243], [0.315, 8.826, 10.329], [0.647, 5.553, 12.957], [0.874, 6.532, 23.502], [0.865, 2.53, 21.933], [0.873, 5.055, 22.118], [4.372, 1.278, 23.514], [5.428, 0.038, 15.455], [4.349, 7.054, 16.274], [2.623, 5.382, 23.934], [0.109, 8.205, 18.934], [0.613, 2.344, 18.703], [0.335, 10.316, 18.142], [6.121, 3.941, 22.407], [6.123, 0.13, 23.94], [0.87, 1.275, 23.513], [7.869, 10.309, 22.119], [6.561, 1.299, 19.953], [2.576, 3.994, 20.202], [4.844, 0.402, 18.355], [2.337, 6.596, 16.085], [6.541, 4.204, 16.951], [3.173, 9.89, 18.353], [7.872, 6.531, 23.504], [4.368, 7.779, 21.926], [0.872, 10.31, 22.112], [7.86, 2.986, 19.866], [2.62, 2.572, 23.888], [7.867, 2.531, 21.928], [4.948, 5.15, 16.157], [6.126, 1.095, 16.874], [6.124, 7.821, 23.881], [7.871, 1.28, 23.512], [4.372, 10.306, 22.125], [2.622, 3.94, 22.412], [7.821, 0.255, 17.638], [7.107, 5.58, 18.422], [0.587, 6.409, 19.391], [3.932, 8.089, 18.016], [6.121, 9.193, 22.409], [9.621, 9.196, 22.398], [7.798, 10.015, 19.628], [9.602, 1.466, 17.656], [6.745, 2.64, 15.68], [4.372, 6.526, 23.509], [2.615, 7.824, 23.879], [9.614, 2.576, 23.89], [7.867, 7.781, 21.919], [0.873, 4.407, 19.274], [2.822, 1.061, 19.732], [9.623, 5.386, 23.932], [4.371, 5.055, 22.118], [9.592, 4.0, 20.282], [9.622, 7.826, 23.869], [4.708, 2.109, 19.738], [4.368, 2.527, 21.929], [2.62, 9.192, 22.404], [6.431, 7.642, 16.572], [8.566, 8.251, 18.614], [8.236, 2.991, 17.874], [6.233, 9.054, 20.296], [8.076, 6.82, 17.227], [9.623, 0.132, 23.929], [6.122, 5.38, 23.932], [1.87, 9.221, 19.809], [6.028, 3.799, 20.315], [0.802, 0.694, 20.009], [2.617, 0.129, 23.933], [9.14, 1.253, 19.758], [7.871, 5.058, 22.116], [0.874, 7.78, 21.915], [6.118, 2.572, 23.883], [9.62, 3.943, 22.413], [7.957, 5.288, 15.898], [1.112, 10.321, 14.216], [9.927, 10.481, 13.803], [4.103, 5.157, 11.094], [0.484, 6.996, 12.247], [2.625, 0.138, 16.505], [8.522, 3.672, 14.251], [9.754, 9.453, 20.36], [10.25, 7.168, 16.799], [3.549, 9.893, 13.903], [2.006, 1.73, 15.852], [10.017, 4.594, 12.253], [9.524, 1.597, 13.354], [4.528, 7.57, 11.066], [4.511, 7.727, 14.487], [0.435, 5.534, 14.57], [4.158, 4.18, 14.046], [5.328, 2.832, 17.939], [2.718, 2.936, 16.785], [0.717, 4.754, 17.217], [6.733, 8.826, 14.511], [5.413, 6.798, 19.881]]}, "structure_after_r2SCAN": {"cell_angstrom": [10.5, 10.5, 29.0], "elements": "O Si O O O Si Si Si Si O O Si O O Si O O Si O O O Si O O O O O Si Si Si O O O O O Si O Si O Si O O O Si Si O O O Si Si O O Si O Si O O O O O O Si O O Si O O O O O O Si Hf O O Hf O Hf O Hf O O Hf O Hf O O O O O Hf Hf Hf O O Hf O O O Hf O Hf O Hf O O O O Hf Hf Hf Hf O Hf O O O Hf O O O O O Hf O Hf O O O O Hf O O O O Hf O O O O O Hf O O Mo O O O Sr O O Sr Mo O O Sr O O Sr O O O Sr Sr", "tags": "00010110100001111010110111100011010001011100000110011110100001100101011122221121112222111111222122112222111122111222211221212211111221112122221111111111111111111111", "positions_angstrom": [[9.705, 2.914, 5.142], [5.353, 4.503, 6.553], [2.316, 9.972, 5.667], [8.417, 3.252, 11.557], [0.91, 6.389, 7.482], [1.26, 5.723, 16.005], [6.225, 0.122, 11.428], [0.956, 6.766, 5.883], [1.5, 7.967, 11.299], [6.154, 0.969, 7.748], [7.594, 1.298, 5.58], [10.492, 2.656, 8.292], [0.578, 3.699, 7.197], [8.357, 8.291, 10.158], [6.768, 3.11, 11.682], [1.977, 7.154, 9.988], [2.14, 0.16, 10.153], [9.18, 1.547, 5.918], [5.366, 10.339, 10.058], [6.654, 5.392, 6.173], [2.503, 2.849, 10.858], [2.518, 1.691, 9.73], [1.204, 1.643, 8.67], [0.421, 1.693, 15.581], [6.414, 4.198, 12.785], [6.09, 1.643, 12.102], [9.093, 5.778, 10.232], [7.882, 5.614, 7.179], [3.874, 9.891, 6.203], [2.011, 6.292, 8.668], [2.861, 1.524, 14.201], [5.768, 9.462, 12.403], [5.508, 2.968, 6.036], [8.978, 10.685, 14.964], [10.183, 0.298, 5.569], [0.75, 9.684, 6.132], [4.953, 0.424, 5.5], [8.051, 6.854, 9.512], [9.308, 1.839, 7.517], [2.955, 4.429, 10.665], [9.785, 0.253, 9.749], [6.576, 6.222, 9.969], [0.666, 5.363, 5.06], [6.073, 1.426, 6.182], [3.725, 6.947, 6.366], [9.153, 5.271, 6.334], [5.13, 4.514, 8.174], [2.126, 4.795, 9.296], [9.456, 4.279, 10.808], [10.303, 4.247, 5.875], [4.221, 5.457, 5.908], [10.111, 3.416, 9.639], [0.757, 10.187, 9.336], [7.757, 0.112, 11.018], [6.174, 4.687, 9.363], [3.804, 10.355, 7.767], [2.444, 5.142, 12.099], [2.442, 7.147, 5.43], [4.506, 8.368, 6.128], [0.769, 9.697, 7.765], [0.193, 8.203, 5.666], [9.04, 9.668, 10.754], [9.386, 9.423, 12.408], [7.91, 7.113, 7.829], [4.909, 0.551, 8.717], [2.809, 8.501, 11.987], [7.689, 4.542, 8.4], [6.353, 3.268, 10.129], [3.37, 6.848, 7.962], [3.998, 1.851, 9.129], [0.414, 8.92, 10.473], [1.003, 5.529, 12.792], [1.217, 6.079, 23.157], [1.209, 2.077, 21.589], [1.217, 4.602, 21.774], [4.715, 0.825, 23.17], [5.647, -0.087, 15.326], [4.773, 6.706, 15.973], [2.967, 4.928, 23.59], [0.455, 7.703, 18.697], [0.964, 1.835, 18.191], [0.52, 9.796, 17.771], [6.465, 3.488, 22.063], [6.467, -0.323, 23.596], [1.214, 0.822, 23.169], [8.213, 9.855, 21.775], [6.881, 0.909, 19.551], [3.026, 3.421, 19.777], [5.124, 0.15, 18.078], [2.726, 6.392, 15.913], [6.918, 3.894, 16.724], [3.589, 9.459, 18.105], [8.216, 6.078, 23.16], [4.712, 7.326, 21.582], [1.215, 9.857, 21.768], [8.187, 2.512, 19.529], [2.964, 2.119, 23.544], [8.21, 2.078, 21.584], [5.328, 4.819, 15.907], [6.516, 0.867, 16.757], [6.468, 7.368, 23.537], [8.214, 0.826, 23.168], [4.716, 9.853, 21.781], [2.965, 3.486, 22.068], [8.07, -0.347, 17.362], [7.506, 5.231, 18.145], [0.973, 5.886, 19.072], [4.475, 7.73, 17.73], [6.465, 8.74, 22.065], [9.964, 8.743, 22.054], [8.118, 9.563, 19.35], [9.829, 0.856, 17.219], [6.856, 2.419, 15.316], [4.716, 6.073, 23.165], [2.959, 7.371, 23.535], [9.958, 2.122, 23.546], [8.211, 7.328, 21.575], [1.26, 3.89, 18.906], [3.106, 0.596, 19.448], [9.966, 4.933, 23.588], [4.714, 4.602, 21.774], [9.971, 3.496, 19.889], [9.966, 7.373, 23.525], [4.915, 1.821, 19.418], [4.712, 2.074, 21.584], [2.964, 8.739, 22.06], [6.912, 7.275, 16.141], [8.909, 7.753, 18.422], [8.347, 2.358, 17.454], [6.531, 8.62, 19.958], [8.491, 6.456, 16.917], [9.966, -0.322, 23.585], [6.466, 4.926, 23.588], [2.185, 8.754, 19.437], [6.383, 3.409, 19.988], [1.082, 0.229, 19.63], [2.961, -0.324, 23.588], [9.476, 0.817, 19.337], [8.215, 4.605, 21.772], [1.218, 7.327, 21.571], [6.462, 2.119, 23.539], [9.963, 3.49, 22.069], [8.432, 4.839, 15.705], [1.156, 9.767, 14.196], [10.206, 10.532, 13.659], [4.467, 4.926, 10.542], [0.632, 7.038, 12.326], [2.842, -0.194, 16.382], [8.987, 3.266, 14.103], [10.109, 9.05, 20.047], [10.629, 6.82, 16.581], [3.698, 9.615, 13.92], [2.244, 1.456, 15.836], [10.407, 4.536, 12.111], [10.465, 1.514, 12.837], [4.805, 7.079, 11.759], [4.886, 7.52, 14.225], [0.874, 5.302, 14.385], [4.89, 3.006, 14.276], [5.608, 2.569, 17.668], [3.182, 2.683, 16.535], [1.157, 4.382, 16.896], [7.089, 8.865, 14.366], [5.813, 6.326, 19.612]]}, "run_times": ["melt and quench of 2 cells with the learned potential PET-MAD, 64 runs (164 atoms): 2,013 to 4,847 s each on 4 vCPUs (AMD EPYC, Intel Xeon).", "r²SCAN relaxation, 128 runs (164 atoms): 104 to 1,006 s each on 16 vCPUs (AMD EPYC, Intel Xeon).", "HSE06 single point, 4 runs (164 atoms): 482 to 941 s each on 16 vCPUs (AMD EPYC, Intel Xeon)."]}